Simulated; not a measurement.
{"series": "on hydroxylated monoclinic HfO₂(-111), with 2.3 terminal OH and 2.3 bridging OH per nm²: first MCl₃ binds at O–H and loses Cl as HCl; and in this step H₂O replaces the grafted group's Cl with OH, releasing HCl", "what_changes": "the central atom M", "about": "These values are gathered from the members' own records, and the series may have further members that aren't given here. A pair of members is compared in the methods that have both. The methods disagree on it if two put it in opposite orders, each by more than any stated margin, and it's otherwise too close to tell if one is within that margin. Signs are counted likewise. A percentage is null where the mean size is within the margin. Agreement between methods doesn't show that they're right.", "quantities": [{"quantity": "the barrier from the lowest earlier minimum on the surface to the saddle, in eV", "methods_and_checks": ["Plane-wave PAW DFT on slabs in VASP 6.6.1, with no zero-point terms. A learned potential proposed the structures, r²SCAN+rVV10 converged them, and any other method is a single point on those. This sort of step missed our check against measurements. Against 4 measured apparent activation energies, of silanes with silica's OH and of water with Al–CH₃, with zero-point terms added, r²SCAN+rVV10 was off by 0.27 eV on average (31% of their mean size), and too low in 2. On the same structures the error was 0.26 eV (30%) in HSE06-D3(BJ), 0.28 eV (33%) in rev-vdW-DF2, 0.48 eV (56%) in RPBE. Of 5 differences over 0.3 eV between those cases, r²SCAN+rVV10 had the right sign in 3, and was off by 0.45 eV (55%) on average. One reference was measured in supercritical CO₂, and one is our slope through two measured rates. No barrier of a metal precursor, or on a nitride, was checked. As a rough test of energies, one molecule's ligand exchanges in r²SCAN+rVV10 released this share of a whole cycle's measured heat, which includes the film's condensation: 72% for Al₂O₃. These checks, and any counts of repeated searches, are from calculations in our DFT code, another code. On our DFT code's structures for 81 cases, VASP's barriers and energies differed from that code's by a mean 0.016 eV in r²SCAN+rVV10 (1.4% of their mean size), by 0.009 eV or less in HSE06-D3(BJ) and RPBE (under 1%), and by 0.031 eV in rev-vdW-DF2 (3%). In the 38 quickest of 64 cases that were repeated whole, r²SCAN+rVV10's values differed by a median 0.013 eV (1%). But three of those searches ended with another path or site, and had values up to fourfold, or 1.5 eV, apart. RPBE has no dispersion term, so can put a state that dispersion binds, as it does a large adsorbed molecule, far too high. The methods' agreement is therefore also counted without it."], "members": [{"member": "Al", "note": "Its own record lists a doubt. It counts from the gas bound at another site.", "r²SCAN+rVV10": 1.44, "HSE06-D3(BJ)": 1.47, "rev-vdW-DF2": 1.36, "RPBE": 1.28}, {"member": "B", "note": "Its own record lists a doubt. It counts from the gas bound at another site.", "r²SCAN+rVV10": 1.69, "HSE06-D3(BJ)": 1.59, "rev-vdW-DF2": 1.58, "RPBE": 1.22}], "agreement": {"margin": 0.03, "all methods but RPBE": {"on_each_member's_sign": {"agree": 2, "disagree": 0}, "on_each_pair's_order": {"agree": 1, "disagree": 0}}, "all methods": {"on_each_member's_sign": {"agree": 2, "disagree": 0}, "on_each_pair's_order": {"agree": 0, "disagree": 1}}, "HSE06-D3(BJ) against r²SCAN+rVV10": {"on_each_member's_sign": {"agree": 2, "disagree": 0}, "on_each_pair's_order": {"agree": 1, "disagree": 0}, "mean_difference": -0.035, "mean_absolute_difference_as_percent_of_the_mean_size": 4.2, "mean_absolute_difference_in_changes_between_members_as_percent_of_their_mean_size": 52.0}, "rev-vdW-DF2 against r²SCAN+rVV10": {"on_each_member's_sign": {"agree": 2, "disagree": 0}, "on_each_pair's_order": {"agree": 1, "disagree": 0}, "mean_difference": -0.095, "mean_absolute_difference_as_percent_of_the_mean_size": 6.1, "mean_absolute_difference_in_changes_between_members_as_percent_of_their_mean_size": 12.0}, "RPBE against r²SCAN+rVV10": {"on_each_member's_sign": {"agree": 2, "disagree": 0}, "on_each_pair's_order": {"agree": 0, "disagree": 1}, "mean_difference": -0.315, "mean_absolute_difference_as_percent_of_the_mean_size": 20.1, "mean_absolute_difference_in_changes_between_members_as_percent_of_their_mean_size": 124.0}}}, {"quantity": "the largest rise on the whole way from the reactants to the products, any desorption included, in eV", "methods_and_checks": ["Plane-wave PAW DFT on slabs in VASP 6.6.1, with no zero-point terms. A learned potential proposed the structures, r²SCAN+rVV10 converged them, and any other method is a single point on those. This sort of step missed our check against measurements. Against 4 measured apparent activation energies, of silanes with silica's OH and of water with Al–CH₃, with zero-point terms added, r²SCAN+rVV10 was off by 0.27 eV on average (31% of their mean size), and too low in 2. On the same structures the error was 0.26 eV (30%) in HSE06-D3(BJ), 0.28 eV (33%) in rev-vdW-DF2, 0.48 eV (56%) in RPBE. Of 5 differences over 0.3 eV between those cases, r²SCAN+rVV10 had the right sign in 3, and was off by 0.45 eV (55%) on average. One reference was measured in supercritical CO₂, and one is our slope through two measured rates. No barrier of a metal precursor, or on a nitride, was checked. As a rough test of energies, one molecule's ligand exchanges in r²SCAN+rVV10 released this share of a whole cycle's measured heat, which includes the film's condensation: 72% for Al₂O₃. These checks, and any counts of repeated searches, are from calculations in our DFT code, another code. On our DFT code's structures for 81 cases, VASP's barriers and energies differed from that code's by a mean 0.016 eV in r²SCAN+rVV10 (1.4% of their mean size), by 0.009 eV or less in HSE06-D3(BJ) and RPBE (under 1%), and by 0.031 eV in rev-vdW-DF2 (3%). In the 38 quickest of 64 cases that were repeated whole, r²SCAN+rVV10's values differed by a median 0.013 eV (1%). But three of those searches ended with another path or site, and had values up to fourfold, or 1.5 eV, apart. RPBE has no dispersion term, so can put a state that dispersion binds, as it does a large adsorbed molecule, far too high. The methods' agreement is therefore also counted without it."], "members": [{"member": "Al", "note": "Its own record lists a doubt. It counts from the gas bound at another site.", "r²SCAN+rVV10": 1.44, "HSE06-D3(BJ)": 1.47, "rev-vdW-DF2": 1.36, "RPBE": 1.28}, {"member": "B", "note": "Its own record lists a doubt. It counts from the gas bound at another site.", "r²SCAN+rVV10": 1.69, "HSE06-D3(BJ)": 1.59, "rev-vdW-DF2": 1.58, "RPBE": 1.22}], "agreement": {"margin": 0.03, "all methods but RPBE": {"on_each_member's_sign": {"agree": 2, "disagree": 0}, "on_each_pair's_order": {"agree": 1, "disagree": 0}}, "all methods": {"on_each_member's_sign": {"agree": 2, "disagree": 0}, "on_each_pair's_order": {"agree": 0, "disagree": 1}}, "HSE06-D3(BJ) against r²SCAN+rVV10": {"on_each_member's_sign": {"agree": 2, "disagree": 0}, "on_each_pair's_order": {"agree": 1, "disagree": 0}, "mean_difference": -0.035, "mean_absolute_difference_as_percent_of_the_mean_size": 4.2, "mean_absolute_difference_in_changes_between_members_as_percent_of_their_mean_size": 52.0}, "rev-vdW-DF2 against r²SCAN+rVV10": {"on_each_member's_sign": {"agree": 2, "disagree": 0}, "on_each_pair's_order": {"agree": 1, "disagree": 0}, "mean_difference": -0.095, "mean_absolute_difference_as_percent_of_the_mean_size": 6.1, "mean_absolute_difference_in_changes_between_members_as_percent_of_their_mean_size": 12.0}, "RPBE against r²SCAN+rVV10": {"on_each_member's_sign": {"agree": 2, "disagree": 0}, "on_each_pair's_order": {"agree": 0, "disagree": 1}, "mean_difference": -0.315, "mean_absolute_difference_as_percent_of_the_mean_size": 20.1, "mean_absolute_difference_in_changes_between_members_as_percent_of_their_mean_size": 124.0}}}, {"quantity": "the saddle's energy from the gas, in eV", "methods_and_checks": ["Plane-wave PAW DFT on slabs in VASP 6.6.1, with no zero-point terms. A learned potential proposed the structures, r²SCAN+rVV10 converged them, and any other method is a single point on those. This sort of step missed our check against measurements. Against 4 measured apparent activation energies, of silanes with silica's OH and of water with Al–CH₃, with zero-point terms added, r²SCAN+rVV10 was off by 0.27 eV on average (31% of their mean size), and too low in 2. On the same structures the error was 0.26 eV (30%) in HSE06-D3(BJ), 0.28 eV (33%) in rev-vdW-DF2, 0.48 eV (56%) in RPBE. Of 5 differences over 0.3 eV between those cases, r²SCAN+rVV10 had the right sign in 3, and was off by 0.45 eV (55%) on average. One reference was measured in supercritical CO₂, and one is our slope through two measured rates. No barrier of a metal precursor, or on a nitride, was checked. As a rough test of energies, one molecule's ligand exchanges in r²SCAN+rVV10 released this share of a whole cycle's measured heat, which includes the film's condensation: 72% for Al₂O₃. These checks, and any counts of repeated searches, are from calculations in our DFT code, another code. On our DFT code's structures for 81 cases, VASP's barriers and energies differed from that code's by a mean 0.016 eV in r²SCAN+rVV10 (1.4% of their mean size), by 0.009 eV or less in HSE06-D3(BJ) and RPBE (under 1%), and by 0.031 eV in rev-vdW-DF2 (3%). In the 38 quickest of 64 cases that were repeated whole, r²SCAN+rVV10's values differed by a median 0.013 eV (1%). But three of those searches ended with another path or site, and had values up to fourfold, or 1.5 eV, apart. RPBE has no dispersion term, so can put a state that dispersion binds, as it does a large adsorbed molecule, far too high. The methods' agreement is therefore also counted without it."], "members": [{"member": "Al", "note": "Its own record lists a doubt.", "r²SCAN+rVV10": -0.09, "HSE06-D3(BJ)": 0.05, "rev-vdW-DF2": 0.0, "RPBE": 0.5}, {"member": "B", "note": "Its own record lists a doubt.", "r²SCAN+rVV10": 0.39, "HSE06-D3(BJ)": 0.38, "rev-vdW-DF2": 0.43, "RPBE": 0.57}], "agreement": {"margin": 0.03, "all methods but RPBE": {"on_each_member's_sign": {"agree": 1, "disagree": 1}, "on_each_pair's_order": {"agree": 1, "disagree": 0}}, "all methods": {"on_each_member's_sign": {"agree": 1, "disagree": 1}, "on_each_pair's_order": {"agree": 1, "disagree": 0}}, "HSE06-D3(BJ) against r²SCAN+rVV10": {"on_each_member's_sign": {"agree": 1, "disagree": 1}, "on_each_pair's_order": {"agree": 1, "disagree": 0}, "mean_difference": 0.065, "mean_absolute_difference_as_percent_of_the_mean_size": 31.3, "mean_absolute_difference_in_changes_between_members_as_percent_of_their_mean_size": 31.3}, "rev-vdW-DF2 against r²SCAN+rVV10": {"on_each_member's_sign": {"agree": 1, "disagree": 0, "too_close_to_tell": 1}, "on_each_pair's_order": {"agree": 1, "disagree": 0}, "mean_difference": 0.065, "mean_absolute_difference_as_percent_of_the_mean_size": 27.1, "mean_absolute_difference_in_changes_between_members_as_percent_of_their_mean_size": 10.4}, "RPBE against r²SCAN+rVV10": {"on_each_member's_sign": {"agree": 1, "disagree": 1}, "on_each_pair's_order": {"agree": 1, "disagree": 0}, "mean_difference": 0.385, "mean_absolute_difference_as_percent_of_the_mean_size": 160.4, "mean_absolute_difference_in_changes_between_members_as_percent_of_their_mean_size": 85.4}}}, {"quantity": "the adsorption energy, in eV", "methods_and_checks": ["Plane-wave PAW DFT on slabs in VASP 6.6.1, with no zero-point terms. A learned potential proposed the structures, r²SCAN+rVV10 converged them, and any other method is a single point on those. This sort of step missed our check against measurements. Against 4 measured apparent activation energies, of silanes with silica's OH and of water with Al–CH₃, with zero-point terms added, r²SCAN+rVV10 was off by 0.27 eV on average (31% of their mean size), and too low in 2. On the same structures the error was 0.26 eV (30%) in HSE06-D3(BJ), 0.28 eV (33%) in rev-vdW-DF2, 0.48 eV (56%) in RPBE. Of 5 differences over 0.3 eV between those cases, r²SCAN+rVV10 had the right sign in 3, and was off by 0.45 eV (55%) on average. One reference was measured in supercritical CO₂, and one is our slope through two measured rates. No barrier of a metal precursor, or on a nitride, was checked. As a rough test of energies, one molecule's ligand exchanges in r²SCAN+rVV10 released this share of a whole cycle's measured heat, which includes the film's condensation: 72% for Al₂O₃. These checks, and any counts of repeated searches, are from calculations in our DFT code, another code. On our DFT code's structures for 81 cases, VASP's barriers and energies differed from that code's by a mean 0.016 eV in r²SCAN+rVV10 (1.4% of their mean size), by 0.009 eV or less in HSE06-D3(BJ) and RPBE (under 1%), and by 0.031 eV in rev-vdW-DF2 (3%). In the 38 quickest of 64 cases that were repeated whole, r²SCAN+rVV10's values differed by a median 0.013 eV (1%). But three of those searches ended with another path or site, and had values up to fourfold, or 1.5 eV, apart. RPBE has no dispersion term, so can put a state that dispersion binds, as it does a large adsorbed molecule, far too high. The methods' agreement is therefore also counted without it."], "members": [{"member": "Al", "note": "Its own record lists a doubt.", "r²SCAN+rVV10": -1.53, "HSE06-D3(BJ)": -1.42, "rev-vdW-DF2": -1.36, "RPBE": -0.78}, {"member": "B", "note": "Its own record lists a doubt.", "r²SCAN+rVV10": -1.3, "HSE06-D3(BJ)": -1.21, "rev-vdW-DF2": -1.15, "RPBE": -0.65}], "agreement": {"margin": 0.03, "all methods but RPBE": {"on_each_member's_sign": {"agree": 2, "disagree": 0}, "on_each_pair's_order": {"agree": 1, "disagree": 0}}, "all methods": {"on_each_member's_sign": {"agree": 2, "disagree": 0}, "on_each_pair's_order": {"agree": 1, "disagree": 0}}, "HSE06-D3(BJ) against r²SCAN+rVV10": {"on_each_member's_sign": {"agree": 2, "disagree": 0}, "on_each_pair's_order": {"agree": 1, "disagree": 0}, "mean_difference": 0.1, "mean_absolute_difference_as_percent_of_the_mean_size": 7.1, "mean_absolute_difference_in_changes_between_members_as_percent_of_their_mean_size": 8.7}, "rev-vdW-DF2 against r²SCAN+rVV10": {"on_each_member's_sign": {"agree": 2, "disagree": 0}, "on_each_pair's_order": {"agree": 1, "disagree": 0}, "mean_difference": 0.16, "mean_absolute_difference_as_percent_of_the_mean_size": 11.3, "mean_absolute_difference_in_changes_between_members_as_percent_of_their_mean_size": 8.7}, "RPBE against r²SCAN+rVV10": {"on_each_member's_sign": {"agree": 2, "disagree": 0}, "on_each_pair's_order": {"agree": 1, "disagree": 0}, "mean_difference": 0.7, "mean_absolute_difference_as_percent_of_the_mean_size": 49.5, "mean_absolute_difference_in_changes_between_members_as_percent_of_their_mean_size": 43.5}}}, {"quantity": "the reaction energy, in eV", "methods_and_checks": ["Plane-wave PAW DFT on slabs in VASP 6.6.1, with no zero-point terms. A learned potential proposed the structures, r²SCAN+rVV10 converged them, and any other method is a single point on those. This sort of step missed our check against measurements. Against 4 measured apparent activation energies, of silanes with silica's OH and of water with Al–CH₃, with zero-point terms added, r²SCAN+rVV10 was off by 0.27 eV on average (31% of their mean size), and too low in 2. On the same structures the error was 0.26 eV (30%) in HSE06-D3(BJ), 0.28 eV (33%) in rev-vdW-DF2, 0.48 eV (56%) in RPBE. Of 5 differences over 0.3 eV between those cases, r²SCAN+rVV10 had the right sign in 3, and was off by 0.45 eV (55%) on average. One reference was measured in supercritical CO₂, and one is our slope through two measured rates. No barrier of a metal precursor, or on a nitride, was checked. As a rough test of energies, one molecule's ligand exchanges in r²SCAN+rVV10 released this share of a whole cycle's measured heat, which includes the film's condensation: 72% for Al₂O₃. These checks, and any counts of repeated searches, are from calculations in our DFT code, another code. On our DFT code's structures for 81 cases, VASP's barriers and energies differed from that code's by a mean 0.016 eV in r²SCAN+rVV10 (1.4% of their mean size), by 0.009 eV or less in HSE06-D3(BJ) and RPBE (under 1%), and by 0.031 eV in rev-vdW-DF2 (3%). In the 38 quickest of 64 cases that were repeated whole, r²SCAN+rVV10's values differed by a median 0.013 eV (1%). But three of those searches ended with another path or site, and had values up to fourfold, or 1.5 eV, apart. RPBE has no dispersion term, so can put a state that dispersion binds, as it does a large adsorbed molecule, far too high. The methods' agreement is therefore also counted without it."], "members": [{"member": "Al", "note": "Its own record lists a doubt.", "r²SCAN+rVV10": -0.11, "HSE06-D3(BJ)": 0.02, "rev-vdW-DF2": -0.09, "RPBE": -0.06}, {"member": "B", "note": "Its own record lists a doubt.", "r²SCAN+rVV10": -0.28, "HSE06-D3(BJ)": -0.18, "rev-vdW-DF2": -0.24, "RPBE": -0.25}], "agreement": {"margin": 0.03, "all methods but RPBE": {"on_each_member's_sign": {"agree": 1, "disagree": 0, "too_close_to_tell": 1}, "on_each_pair's_order": {"agree": 1, "disagree": 0}}, "all methods": {"on_each_member's_sign": {"agree": 1, "disagree": 0, "too_close_to_tell": 1}, "on_each_pair's_order": {"agree": 1, "disagree": 0}}, "HSE06-D3(BJ) against r²SCAN+rVV10": {"on_each_member's_sign": {"agree": 1, "disagree": 0, "too_close_to_tell": 1}, "on_each_pair's_order": {"agree": 1, "disagree": 0}, "mean_difference": 0.115, "mean_absolute_difference_as_percent_of_the_mean_size": 59.0, "mean_absolute_difference_in_changes_between_members_as_percent_of_their_mean_size": 17.6}, "rev-vdW-DF2 against r²SCAN+rVV10": {"on_each_member's_sign": {"agree": 2, "disagree": 0}, "on_each_pair's_order": {"agree": 1, "disagree": 0}, "mean_difference": 0.03, "mean_absolute_difference_as_percent_of_the_mean_size": 15.4, "mean_absolute_difference_in_changes_between_members_as_percent_of_their_mean_size": 11.8}, "RPBE against r²SCAN+rVV10": {"on_each_member's_sign": {"agree": 2, "disagree": 0}, "on_each_pair's_order": {"agree": 1, "disagree": 0}, "mean_difference": 0.04, "mean_absolute_difference_as_percent_of_the_mean_size": 20.5, "mean_absolute_difference_in_changes_between_members_as_percent_of_their_mean_size": 11.8}}}]}